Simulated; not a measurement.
{"formula": "CaLaRu2Sn2", "space_group": "P4mm", "property": "Mössbauer parameters", "of": {"nucleus": "99Ru"}, "method": {"name": "r²SCAN", "program": "dft", "known_error": "In our tests its isomer shifts missed 11 measured ones by 0.06 mm/s on average, of a range of 1.9."}, "notes": ["The parameters are for atoms at rest. Velocities are for the γ ray of 89.4 keV. The coupling is eQVzz, for the excited level's tabulated quadrupole moment Q of +231 mb (Stone, IAEA, INDC(NDS)-0833, 2021).", "The isomer shift is against Ru metal, from the density at the nucleus by a straight line that is fitted to the measured shifts of 11 sites. Four of those are complex ions, which we calculated in salts of our own choice. We haven't compared this nucleus's calculated couplings with measured ones.", "Spin–orbit coupling is left out, which can move the gradients at and beside Sn. In our tests it moved some heavy elements' by next to nothing, and Bi's in Bi₂Se₃ by over half."], "structure": {"cell": {"a": 4.591, "c": 6.981}, "sites": [["Ca", "1a", 0, 0, 0], ["La", "1b", 0.5, 0.5, 0.4089], ["Ru", "2c", 0.5, 0, 0.7049], ["Sn", "1a", 0, 0, 0.5063], ["Sn", "1b", 0.5, 0.5, 0.9047]], "relaxed_in": "r²SCAN", "starting_structure": "a calculated one from the Open Quantum Materials Database"}, "values": {"sites": {"Ru": {"isomer_shift_mm_per_s": -0.52, "quadrupole_coupling_mm_per_s": 0.26, "Vzz_1e21_V_per_m2": 3.3, "asymmetry": 0.68, "Vzz_axis": "along c"}}}, "ground_state": {"method": "r²SCAN", "program": "dft", "energy_above_hull_meV_per_atom": 47, "magnetic_order": "none"}, "notes_on_the_results": {"notes": ["By Löwdin's projections, Ru's d orbitals hold 7.56 electrons, and dxy + dx²−y² − (dxz + dyz)/2 − dz² is −0.22, with z along the axis of Vzz. These counts move charge from anions to cations, so they compare only between sites with like neighbours, and to about 0.03 electron. A positive imbalance makes Vzz more positive, but uneven p orbitals, which aren't counted, often outweigh it."]}, "run_times": {"this_property": ["r²SCAN single point with electric field gradients (6 atoms, 2,592 k-points): 16 s on 16 vCPUs (AMD EPYC).", "r²SCAN single point with electric field gradients (6 atoms, 1,200 k-points): 33 s on 4 vCPUs (AMD EPYC).", "r²SCAN single point (6 atoms, 640 k-points): 25 s on 4 vCPUs (AMD EPYC).", "Together these used 8.1 vCPU-minutes."]}}